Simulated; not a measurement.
{"formula": "TiCr2AlC2", "space_group": "P6_3/mmc", "property": "magnetic moments under pressure", "method": {"name": "r²SCAN, from cells of slightly less and more volume with the shape and atoms relaxed, at 0 K", "program": "dft", "known_error": "In our tests of r²SCAN on three strongly magnetic metals, the net moment's fall with pressure was within 12% of the measured one in two of them, but three times too small in YFe₂, and in 29 crystals whose d ln m/d ln V was 1 or more, another meta-GGA found no magnetic order in half, and typically differed by a factor of two in the rest."}, "notes": ["r²SCAN can give V, Cr or Mn moments that are too large, or that the real metal lacks, and may then make it far too soft. In one test, on ten metals in which a third or more of the atoms were of those elements and had at least 1 μB, three bulk moduli were 24 to 43% below the measured ones, and the rest within 18%.", "The remaining notes are on the crystal's structure and ground state.", "r²SCAN can give a metal moments that are too large, or that the real one lacks, and can choose the wrong order."], "caution": "The crystal's structure or ground state is in some doubt; see the notes after the results.", "structure": {"cell": {"a": 2.937, "c": 17.887}, "sites": [["Ti", "2a", 0, 0, 0], ["Cr", "4f", "1/3", "2/3", 0.1316], ["Al", "2b", 0, 0, 0.25], ["C", "4f", "1/3", "2/3", 0.5737]], "relaxed_in": "r²SCAN", "starting_structure": "a calculated one from the Materials Cloud three-dimensional crystals database, as copied in the data set Massive Atomic Diversity"}, "values": {"log_moment_slope_with_log_volume": 1.98, "hydrostatic_bulk_modulus_GPa": 166}, "ground_state": {"method": "r²SCAN", "program": "dft", "energy_above_hull_meV_per_atom": 0, "magnetic_order": "antiferromagnetic"}, "notes_on_the_results": {"notes": ["With 2% less and more volume (steps of 0.02 in ln V), and the shape and atoms relaxed, in the same magnetic order, the pressure changes by +3.47 and −3.18 GPa, which is a bulk modulus of 166 GPa. Each 1% of volume changes a by 0.34% and c by 0.33%.", "The integral of the spin density's size, which is 0.73 μB per atom, changes by −4.02% when squeezed and by +3.91% when stretched, so d ln m/d ln V is 1.98.", "The remaining notes are on the crystal's structure and ground state.", "A non-collinear magnetic order, of which none was calculated, is likely to be lower.", "In its magnetic order, a distortion shifts atoms by up to 0.01 Å, which is averaged out in the structure that is given."]}, "run_times": {"this_property": ["r²SCAN relaxation in a fixed cell, 6 runs (48 atoms, 168 k-points, spin-polarised): from 62 s (1 step) to 2.4 min (5 steps) on 16 vCPUs (AMD EPYC), summing to 10 min."]}}